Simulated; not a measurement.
{"formula": "K2BaCdBr6", "space_group": "R3", "property": "spin–orbit splittings at the band edges", "method": {"name": "r²SCAN with spin–orbit coupling", "program": "dft", "known_error": "In our tests on 11 semiconductors with no atom heavier than tellurium, r²SCAN's split-off energies were typically 5% under the measured ones (in Carrier and Wei, arXiv:cond-mat/0403409), while its gaps are usually too narrow, and its spin splittings have had only one test against measurement (Sakano et al., arXiv:1205.3005)."}, "notes": ["The bands, and so the gap, were made self-consistent with spin–orbit coupling, with no atom moved.", "Coordinates of k are in the reciprocal axes of the conventional cell.", "The remaining notes are on the crystal's structure and ground state.", "The gap of a halide in r²SCAN+rVV10 is typically 25 to 35% too narrow, by our tests."], "values": {"r²SCAN_gap_without_the_coupling_eV": 4.21, "r²SCAN_gap_with_the_coupling_eV": 4.1, "valence_top_at": "near k = (0.42, 0.08, 0.58)", "conduction_bottom_at": "Γ", "valence_spin_splitting_meV": 14, "valence_spin_splitting_coefficient_α_eV_Å": 0.13, "conduction_spin_splitting_meV": 0, "conduction_spin_splitting_coefficient_α_eV_Å": "under 0.05"}, "structure": {"cell": {"a": 7.956, "c": 19.975}, "sites": [["K", "3a", 0, 0, 0], ["K", "3a", 0, 0, 0.4959], ["Ba", "3a", 0, 0, 0.2137], ["Cd", "3a", 0, 0, 0.7096], ["Br", "9b", 0.0134, 0.3989, 0.448], ["Br", "9b", 0.0725, 0.6966, 0.2892]], "relaxed_in": "r²SCAN+rVV10", "starting_structure": "a calculated one from the Alexandria database"}, "ground_state": {"method": "r²SCAN+rVV10", "program": "dft", "energy_above_hull_meV_per_atom": 82, "magnetic_order": "none"}, "notes_on_the_results": {"notes": ["Without the coupling, neither edge is a threefold level that lies clear of the other bands, so no split-off energy is given.", "Spins at the valence edge: the band's two branches lie 14 meV apart. The edge lies 0.080 Å⁻¹ from the zone-boundary point k = (0.5, 0, 0.5), where time reversal makes them meet, and 2.3 meV higher than the band there. Near that point they part by 2αk, with a linear coefficient α of 0.13 eV Å roughly along [2 1 −2], 0.08 roughly along [1 −3 0], and next to nothing at right angles to both. The spins keep mostly to one axis, roughly along [3 2 0]. Their component along it makes up 94% of their squared length, with each direction of k weighted by its splitting squared. The points that are equivalent to it, or nearly, have other axes, and over them all the share is 48%. Rashba's pattern makes up 51% of the spins' squared length, with the same weights.", "Spins at the conduction edge: the band's two branches lie within 1 meV of each other. Near Γ they have no splitting that is linear in k, or one with a coefficient under 0.05 eV Å. The fit gives about 0.009, which is too small to be resolved here."]}, "run_times": {"this_property": ["r²SCAN single point, 2 runs (10 atoms): 13 s (3×3×3 k-mesh) and 29 s (5×5×5 k-mesh) on 4 vCPUs (Intel Xeon).", "r²SCAN single point with band energies, 3 runs (10 atoms, 3×3×3 k-mesh): from 20 s (bands at 15 k-points) to 35 s (bands at 47 k-points) on 4 vCPUs (Intel Xeon), summing to 78 s.", "r²SCAN+SOC single point with band energies (10 atoms, 3×3×3 k-mesh, with a search for the band edges over many further k-points): 14 s on 16 vCPUs (AMD EPYC).", "Together these used 12 vCPU-minutes."]}}